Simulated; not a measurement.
{"formula": "Mg2Al2S5", "space_group": "P-3m1", "property": "phonon spectrum", "method": {"name": "harmonic phonons by finite displacements in r²SCAN+rVV10", "program": "The DFT code for the forces and phonopy 4.13 for the interpolation, with our own scripts for the force constants and sums", "known_error": "In our tests of r²SCAN on insulators without moments, the highest optical frequency at Γ, without any longitudinal shift, was typically 1.3% from the measured one (91 crystals) and the entropy at 298 K 1.2% (62), with nine in ten within about 6 and 4%, but one soft polar mode was 30% too low."}, "notes": ["The force constants are from frozen waves at 4 distinct wavevectors, on a superlattice that is at least 7 Å across.", "The LO–TO splitting is from Born charges and ε∞ found by perturbation theory with r²SCAN.", "The optical frequencies at Γ are without the shift of the longitudinal modes.", "The sums over the modes are given whether or not the crystal survives to each temperature, and leave out anharmonicity and thermal expansion.", "An instability between the calculated wavevectors could be missed, as could a weak one to a uniform strain.", "The Debye temperature is that of a Debye spectrum with the same mean frequency, and can lie far from the usual one, which rests on the sound waves.", "The dispersion's lines are in the reciprocal axes of the conventional cell, and run from Γ up to the wave that doubles the primitive cell. A point with * is interpolated, which is least sure for the lowest branches, and can make a real mode imaginary. At ζ = 0 the longitudinal modes have their shift for that direction. On a superlattice under 10 Å across, a low mode with * can be off by half or more, as one was in our test of HfVGe.", "The remaining notes are on the crystal's structure and ground state.", "The gap in r²SCAN+rVV10 is typically 20 to 30% too narrow, by our tests."], "caution": "Some of these results are doubtful; see the notes after them.", "structure": {"cell": {"a": 3.683, "c": 15.205}, "sites": [["Mg", "2d", "1/3", "2/3", 0.0992], ["Al", "2d", "1/3", "2/3", 0.6692], ["S", "1a", 0, 0, 0], ["S", "2d", "1/3", "2/3", 0.3934], ["S", "2d", "1/3", "2/3", 0.811]], "relaxed_in": "r²SCAN+rVV10", "starting_structure": "a calculated one, made by putting other elements into a structure from the Materials Project or the Crystallography Open Database and relaxing it with the learned potential PET-OMat"}, "values": {"has_imaginary_modes": false, "highest_frequency_cm-1": 596, "optical_frequencies_at_gamma_cm-1": [54, 54, 69, 69, 109, 109, 110, 176, 176, 201, 267, 267, 271, 271, 296, 313, 364, 364, 365, 365, 370, 384, 558, 595], "highest_longitudinal_frequency_at_gamma_cm-1": 596, "frequencies_at_zone_boundary_cm-1": {"A": [20, 20, 38, 45, 45, 73, 73, 98, 108, 108, 176, 176, 208, 267, 267, 271, 271, 293, 328, 364, 364, 365, 365, 383, 398, 595, 596], "L": [114, 127, 134, 149, 149, 153, 156, 166, 199, 201, 208, 231, 268, 278, 287, 291, 295, 306, 327, 345, 347, 358, 366, 400, 410, 514, 518], "M": [115, 126, 130, 150, 151, 154, 156, 166, 199, 203, 206, 231, 267, 278, 287, 291, 295, 306, 328, 345, 347, 357, 367, 401, 409, 516, 517]}, "dispersion_cm-1": {"(ζ, 0, 0)": {"ζ = 0": [0, 0, 0, 54, 54, 69, 71, 109, 109, 110, 176, 177, 201, 267, 267, 271, 296, 304, 313, 364, 365, 365, 370, 384, 453, 558, 595], "ζ = 1/4*": [85, 87, 99, 101, 118, 126, 127, 166, 187, 188, 197, 218, 241, 268, 277, 283, 284, 293, 326, 332, 355, 357, 359, 416, 439, 535, 543], "ζ = 1/2": [115, 126, 130, 150, 151, 154, 156, 166, 199, 203, 206, 231, 267, 278, 287, 291, 295, 306, 328, 345, 347, 357, 367, 401, 409, 516, 517]}, "(ζ, ζ, 0)": {"ζ = 0": [0, 0, 0, 54, 54, 69, 71, 109, 109, 110, 176, 177, 201, 267, 267, 271, 296, 304, 313, 364, 365, 365, 370, 384, 453, 558, 595], "ζ = 1/3*": [127, 127, 141, 141, 164, 178, 178, 196, 217, 249, 249, 254, 257, 270, 270, 291, 291, 307, 322, 342, 342, 371, 371, 374, 376, 508, 508], "ζ = 1/2": [115, 126, 130, 150, 151, 154, 156, 166, 199, 203, 206, 231, 267, 278, 287, 291, 295, 306, 328, 345, 347, 357, 367, 401, 409, 516, 517]}, "(0, 0, ζ)": {"ζ = 0": [0, 0, 0, 54, 54, 69, 69, 109, 109, 110, 176, 176, 203, 267, 267, 271, 271, 296, 326, 364, 364, 365, 365, 384, 398, 595, 596], "ζ = 1/4*": [13, 13, 25, 50, 50, 71, 71, 105, 109, 109, 176, 176, 205, 267, 267, 271, 271, 294, 327, 364, 364, 365, 365, 383, 398, 595, 596], "ζ = 1/2": [20, 20, 38, 45, 45, 73, 73, 98, 108, 108, 176, 176, 208, 267, 267, 271, 271, 293, 328, 364, 364, 365, 365, 383, 398, 595, 596]}}, "density_of_states": {"bin_width_cm-1": 40, "percent_of_modes": [0, 2, 8, 15, 9, 10, 10, 12, 15, 6, 5, 0, 3, 3, 1]}, "mean_frequency_cm-1": 265, "mean_frequency_by_element_cm-1": {"Mg": 242, "Al": 325, "S": 250}, "debye_temperature_of_the_mean_frequency_K": 508, "widest_gap_cm-1": 55, "branch_groups": [{"branches": 25, "range_cm-1": [0, 453], "kinetic_energy_percent": {"S": 57, "Mg": 24, "Al": 19}}, {"branches": 2, "range_cm-1": [508, 596], "kinetic_energy_percent": {"Al": 58, "S": 41}}], "zero_point_energy_meV_per_atom": 49.3, "vibrational_free_energy_meV_per_atom": {"50 K": 49, "100 K": 47, "200 K": 36, "298 K": 16, "600 K": -85, "1000 K": -278}, "vibrational_entropy_J_per_K_mol_atoms": {"50 K": 1.3, "100 K": 5.7, "200 K": 15.6, "298 K": 23.6, "600 K": 39.7, "1000 K": 52.1}, "isochoric_heat_capacity_J_per_K_mol_atoms": {"50 K": 3.3, "100 K": 10.1, "200 K": 18.3, "298 K": 21.4, "600 K": 24.0, "1000 K": 24.6}, "isochoric_specific_heat_at_298_K_J_per_g_K": 0.734, "mean_on_site_force_constant_N_per_m": {"Mg": 94, "Al": 203, "S": 142}, "rms_displacement_along_one_axis_at_298_K_Å": {"Mg": 0.103, "Al": 0.093, "S": 0.095}, "rms_displacement_along_one_axis_at_0_K_Å": {"Mg": 0.059, "Al": 0.052, "S": 0.052}, "rms_displacement_by_axis_at_298_K_Å": {"Mg": {"c": 0.108, "perpendicular to c": 0.101}, "Al": {"c": 0.098, "perpendicular to c": 0.091}, "S": {"c": 0.096, "perpendicular to c": 0.094}}}, "ground_state": {"method": "r²SCAN+rVV10", "program": "dft", "energy_above_hull_meV_per_atom": 29, "magnetic_order": "none"}, "notes_on_the_results": {"notes": ["The zone's boundary is listed only where a wave doubles the cell. The softest mode there has 62% of its kinetic energy on S, 22% on Mg and 16% on Al, and moves the atoms mostly perpendicular to c.", "The displacements are rough, since they rest on long waves that slide layers, chains or molecules past one another."]}, "run_times": {"this_property": ["r²SCAN+rVV10 single point (9 atoms, 200 k-points): 7 s on 4 vCPUs (AMD EPYC).", "r²SCAN+rVV10 single point, 36 runs: from 7 s (9 atoms, 200 k-points) to 31 s (18 atoms, 100 k-points) on 16 vCPUs, summing to 8.1 min.", "r²SCAN DFPT permittivity and Born charges with their ground state (9 atoms, 144 k-points, further k-points of its own for the field's response): 79 s on 4 vCPUs (AMD EPYC 7R43).", "phonopy, phonon spectrum and thermal properties from given force constants (9 atoms): 2 s on 4 vCPUs (AMD EPYC).", "phonopy, phonon density of states from given force constants (9 atoms): 1 s on 4 vCPUs (AMD EPYC).", "phonopy, phonon dispersion from given force constants (9 atoms): 1 s on 4 vCPUs (AMD EPYC).", "Together these used 2.3 vCPU-hours."]}}